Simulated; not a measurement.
{"formula": "Ag2MgSnS4", "space_group": "I-4", "property": "surface energy and band edges", "of": {"face": "(1 1 0)", "terminations": ["AgSnS2, with S at 1.97 Å beneath it as cut", "S, with AgMg at 0.10 Å beneath it as cut"]}, "method": {"name": "r²SCAN on a slab", "program": "dft"}, "notes": ["The cut breaks 4.3 Ag–S (2.55 to 2.57 Å), 2.2 Mg–S (2.45 Å) and 2.2 Sn–S (2.41 Å) bonds per nm², for the two new faces together.", "The slab's two sides differ, so its energy and stress are their means, and any pair of numbers is in the order of the terminations.", "The slab is bare and stoichiometric. A learned potential (PET-OMat) chose its cut.", "The values leave out spin–orbit coupling.", "The remaining notes are on the crystal's structure and ground state.", "r²SCAN puts Cu's and Ag's filled d levels too high, so such a compound's gap is typically 0.6 to 1.1 eV too narrow, and can close."], "caution": "Some of these results are doubtful; see the notes after them.", "values": {"mean_surface_energy_J_per_m2": null, "ionisation_energy_eV": null, "electron_affinity_eV": null}, "structure": {"cell": {"a": 5.84, "c": 11.214}, "sites": [["Ag", "2a", 0, 0, 0], ["Ag", "2c", 0, 0.5, 0.25], ["Mg", "2b", 0, 0, 0.5], ["Sn", "2d", 0, 0.5, 0.75], ["S", "8g", 0.2306, 0.254, 0.6254]], "relaxed_in": "r²SCAN", "starting_structure": "a calculated one from the Alexandria database", "slab": {"atoms": 40, "thickness_A": 20.6, "surface_cell": {"a": 6.96, "b": 6.96, "gamma": 107.3}}}, "ground_state": {"method": "r²SCAN", "program": "dft", "energy_above_hull_meV_per_atom": 5, "magnetic_order": "none"}, "notes_on_the_results": {"notes": ["As cut, the slab has an electric field inside, from a polar cut or from charge that passes between its sides, and it wasn't relaxed. Another termination of this face needn't have one. Such a field tilts a slab's levels, and makes its energy depend on its thickness. So its figures are unreliable, and none is given as a value."], "on_the_method": {"known_error": "None applies, since it gives no value."}}, "run_times": {"this_property": ["The learned potential PET-OMat, first guess at the structure, which DFT may not use (8 atoms): 7 s on 4 vCPUs (AMD EPYC).", "The learned potential PET-OMat, screening and relaxations of candidate slabs, 4 runs (at most 128 atoms): from 73 s (1 face) to 4.6 min (14 faces) on 16 vCPUs (AMD EPYC), summing to 8.8 min.", "r²SCAN single point, 23 runs: from 14 s (32 atoms, 6 k-points, cell with vacuum) to 2.8 min (64 atoms, 40 k-points, cell with vacuum) on 16 vCPUs (AMD EPYC), summing to 22 min.", "r²SCAN single point, 7 runs: from 7 s (8 atoms, 54 k-points) to 26 s (8 atoms, 220 k-points) on 4 vCPUs (AMD EPYC), summing to 88 s.", "r²SCAN relaxation in a fixed cell, 5 runs (cell with vacuum): from 35 s (48 atoms, 4 k-points, 6 steps) to 93 s (80 atoms, 4 k-points, 9 steps) on 16 vCPUs (AMD EPYC), summing to 4.3 min.", "r²SCAN single point with band energies, 2 runs (cell with vacuum): 94 s (48 atoms, 20 k-points, bands at 20 k-points) and 2.4 min (80 atoms, 6 k-points, bands at 14 k-points) on 16 vCPUs (AMD EPYC).", "r²SCAN single point with band energies, 2 runs (8 atoms, bands at 1 k-point): 6 s (75 k-points) and 6 s (4×4×4 k-mesh) on 4 vCPUs (AMD EPYC).", "HSE06 single point (8 atoms, 75 k-points): 13 s on 16 vCPUs (AMD EPYC).", "HSE06 single point, 2 runs (cell with vacuum): 9.3 min (32 atoms, 6 k-points) and 45 min (48 atoms, 4 k-points) on 16 vCPUs.", "Together these used 25 vCPU-hours.", "These runs were for 7 cuts of its faces together."]}}